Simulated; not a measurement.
{"formula": "IrAs2", "space_group": "P2_1/c", "property": "the band gap in LAK, TASK, mTASK or HLE17, semilocal stand-ins for a hybrid", "method": {"name": "a meta-GGA made for gaps, starting from the crystal as relaxed in r²SCAN", "program": "VASP 6.6.1", "settings": {"functional": "mTASK"}, "run_in": "mTASK", "in_general": "Each meta-GGA is self-consistent on the ground state's structure and magnetic order, without spin–orbit coupling. Against measured gaps, our mean signed errors for s–p semiconductors and for insulators over 4.5 eV were: TASK +0.1 and −0.5 eV, mTASK +0.4 and +0.5, LAK −0.2 and −2.4, HLE17 −0.3 and −1.7, and r²SCAN −0.6 and −2.5. All were low for oxides with empty d shells, and TASK averaged −0.7 in oxides and fluorides. VASP gives the levels, and our own scripts find the band edges. Any check in GPAW calls Libxc through a wrapper of our own for LAK and HLE17, and makes some of its PAW files afresh."}, "values": {"band_gap_in_mTASK_in_eV": 0.99, "excess_of_the_least_direct_gap_over_the_band_gap_in_mTASK_in_eV": 0.37}, "structure": {"cell": {"a": 6.09, "b": 6.097, "c": 6.189, "beta": 112.89}, "sites": [["Ir", "4e", 0.2275, 0.0004, 0.2085], ["As", "4e", 0.1616, 0.1291, 0.8161], ["As", "4e", 0.3456, 0.6256, 0.1265]], "relaxed_in": "r²SCAN", "starting_structure": "a measured one from the Crystallography Open Database"}, "notes_on_the_results": {"notes": ["Band gap in mTASK, by VASP, on the structure that r²SCAN gave: 0.99 eV, indirect, from the zone-boundary point k = (0.5, 0, 0) to Γ. The least direct gap is 1.36 eV, at a point near k = (0.44, 0.49, −0.53). Here k is in the reciprocal axes of the conventional cell.", "Band gap in r²SCAN itself, by our DFT code in the ground state: 0.91 eV, indirect, from the zone-boundary point k = (0.5, 0, 0) to Γ."]}, "run_times": {"this_calculation": ["VASP, mTASK ground state and band-edge search (12 atoms, 96 k-points): 4.7 min on 16 vCPUs (AMD EPYC)."]}}